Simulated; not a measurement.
{"material": "amorphous Al₂O₃", "defect": "Pt in place of Al", "method": "These results are calculated by density functional theory, in the hybrid HSE06 unless a key names another functional. The film is modelled by 6 periodic cells, with no surface, which were chosen from 8 for a low energy and a wide gap. First the learned potential PET-MAD-S 1.6 quenched them from the melt at about 60 K/ps, with springs to keep hot anions from pairing. r²SCAN then aged each by keeping whichever of over 100 local disturbances lowered it, and r²SCAN+rVV10 relaxed it to zero stress. Plain r²SCAN then relaxed its atoms once more. Each site is a random Al atom of a cell. The film only relaxes about the defect, and isn't melted or annealed with it, so an impurity that was there during growth may be bonded otherwise. Our plane-wave PAW DFT code relaxed each charge at fixed volume and spin, first in r²SCAN (500 eV) from distorted starts and from the neighbouring charges' structures, and then in HSE06 (450 eV) from the best of those, at the k-point (¼, ¼, ¼), with Γ too for the band edges. Spin–orbit coupling and zero-point motion are left out. Charged cells have Kumagai and Oba's correction, and vertical levels that of Gake et al., both in our own code, with the film's dielectric constants from perturbation theory in r²SCAN, at Γ in one to three of its cells.", "known_error": "In our tests, mostly on vacancies, H and main-group guests in oxides and nitrides, a site's thermodynamic level in HSE06 moved by 0.05 eV in VASP at the same structures (root mean square), by 0.2 in a cell four times as large, and by 0.2 with 60% more starts, which moved a mean of six sites by 0.1. Most hardly moved, and a few by 1 eV or more. Those starts moved HSE06's vertical levels by 0.4 eV, and formation energies in both HSE06 and r²SCAN by 0.2, apart from two sites in Si₃N₄. Where we compared them, HSE06's gaps of such cells lay from about 1.5 eV under measured ones (SiO₂ and AlN) to about 1 over (Nb₂O₅), so whether a level near an edge is in a real film's gap isn't settled.", "check_against_measurements": "In HSE06, eleven vertical levels in amorphous oxides were 0.9 eV from measured absorption, photoemission and detrapping energies (root mean square), which misses our bar of 0.6, though an absorption also has the attraction that these leave out. The error in a change was 1.2 eV, against 2.1 for predicting none. HSE06's thermodynamic levels in two silicate glasses failed against redox potentials in melts: under 80% of pairs were in order, and changes were worse than predicting none. A melt compensates each charge and these cells don't, and the errors follow the defect's charge, by about 1 eV for each unit.", "definitions": "A level is the Fermi level at which two relaxed charges are equal in energy, whatever barrier lies between them. A vertical level keeps the atoms of its first charge, and has no attraction between electron and hole. Each method's edges are its own highest filled and lowest empty levels of the same cell with nothing added. They can be tail states, and they and the film's own traps can lie on the miscoordinated atoms that a fast quench leaves. U is the level at which a charge gains an electron less that at which it loses one. It is given only at sites where every carrier is on or beside the defect, and the spin on the Pt changes in both steps with no bond between anions made or broken, so its mean needn't be the difference of the mean levels. A carrier counts as spread if under about half of it lies in a sphere of 15 atoms' volume. So small a cell can't hold a shallow, hydrogen-like state. A state with no unpaired electron is spin-restricted. Each method has its own state of each charge, which is the lowest that it found, except that one with a spread carrier has to be 0.7 eV lower to count, and one with a carrier trapped elsewhere 0.5 eV. Charges that weren't tried can be lower, as the film itself can trap further carriers. A bond is any contact within 0.45 Å of the covalent radii's sum that no third atom bridges at over 80°. Formation energies have the Fermi level at the method's own valence edge, and exchange atoms with fcc Pt and fcc Al. They leave out what the glass itself gained, where undoing the defect shows a gain. If the Pt held all the change, its formal valence would be the charge plus 3. An atom's spin or share is that in its Voronoi cell.", "charges_tried": ["+1", "0", "−1", "−2", "−3"], "site": "1 of 6", "place_angstrom": [0.59, 3.12, 9.96], "bonds_of_the_Al_that_was_there_in_r2scan": "O at 1.79, O at 1.84, O at 1.86, O at 1.86, O at 1.88 Å", "the_host_cells_atoms_by_number_of_bonds_in_r2scan": {"Al": {"4": 16, "5": 25, "6": 3}, "O": {"3": 57, "4": 9}}, "structure_before_relaxing_made_from_the_r2scan_host": {"lattice_angstrom": [[10.449, 0.259, -0.019], [0.262, 10.756, 0.165], [-0.018, 0.166, 10.526]], "positions_angstrom": {"Al1": [6.58, 10.98, 6.12], "Al2": [1.52, 3.31, 2.31], "Al3": [10.37, 10.93, 10.51], "Al4": [8.77, 9.14, 6.63], "Al5": [0.96, 8.06, 4.69], "Al6": [7.98, 6.15, 5.68], "Al7": [7.41, 5.79, 0.95], "Al8": [1.61, 1.05, 4.25], "Al9": [8.69, 9.91, 3.99], "Al10": [6.87, 8.11, 9.58], "Al11": [3.22, 6.97, 6.41], "Al12": [7.49, 10.69, 8.89], "Al13": [1.97, 8.17, 0.34], "Al14": [7.81, 3.78, 6.49], "Al15": [9.69, 1.61, 2.25], "Al16": [3.84, 7.44, 8.91], "Al17": [6.01, 8.2, 6.85], "Al18": [8.77, 5.45, 8.91], "Al19": [4.64, 2.1, 4.0], "Al20": [2.36, 0.94, 8.54], "Al21": [9.95, 7.95, 9.27], "Al22": [9.3, 7.01, 3.03], "Al23": [0.28, 5.63, 0.72], "Al24": [6.92, 1.86, 1.5], "Al25": [3.53, 3.02, 10.41], "Al26": [8.29, 2.46, 8.82], "Al27": [2.07, 0.73, 1.0], "Al28": [0.48, 2.52, 6.94], "Al29": [1.43, 8.69, 7.69], "Al30": [2.34, 6.33, 3.1], "Al31": [4.79, 7.46, 1.51], "Al32": [3.37, 9.71, 3.6], "Al33": [5.03, 2.28, 7.23], "Al34": [3.55, 10.23, 6.75], "Al35": [7.92, 4.07, 3.42], "Al36": [2.69, 4.0, 5.0], "Al37": [4.94, 5.2, 5.42], "Al38": [5.03, 4.35, 2.28], "Al39": [3.0, 4.25, 7.91], "Al40": [9.11, 1.53, 5.36], "Al41": [6.05, 3.78, 9.64], "Al42": [5.94, 10.16, 3.1], "Al43": [8.3, 9.64, 1.15], "O44": [1.94, 4.58, 3.37], "O45": [7.37, 9.26, 7.85], "O46": [2.87, 2.28, 4.47], "O47": [5.61, 1.81, 5.51], "O48": [8.24, 3.07, 4.85], "O49": [7.26, 5.09, 9.97], "O50": [0.45, 1.38, 5.6], "O51": [5.01, 6.96, 5.99], "O52": [10.07, 8.86, 7.75], "O53": [2.48, 8.13, 3.67], "O54": [6.75, 4.95, 2.36], "O55": [8.8, 0.74, 9.12], "O56": [8.7, 5.3, 7.07], "O57": [3.09, 5.77, 5.11], "O58": [8.58, 5.74, 4.06], "O59": [0.42, 1.44, 0.49], "O60": [3.13, 1.2, 10.1], "O61": [4.38, 0.35, 3.52], "O62": [6.9, 3.4, 7.97], "O63": [2.2, 10.81, 2.81], "O64": [1.96, 10.34, 7.85], "O65": [0.55, 2.14, 3.14], "O66": [9.4, 3.76, 9.33], "O67": [7.03, 10.84, 1.94], "O68": [7.63, 7.79, 6.01], "O69": [8.44, 10.92, 6.26], "O70": [6.68, 4.94, 5.61], "O71": [0.93, 1.95, 8.52], "O72": [2.21, 3.86, 9.5], "O73": [0.57, 3.97, 1.0], "O74": [9.1, 6.2, 1.45], "O75": [1.55, 7.63, 6.25], "O76": [3.39, 8.48, 7.52], "O77": [3.28, 6.01, 8.01], "O78": [5.64, 2.51, 2.51], "O79": [9.16, 0.23, 1.28], "O80": [1.66, 3.81, 6.61], "O81": [7.11, 9.7, 10.31], "O82": [8.29, 7.22, 9.16], "O83": [4.59, 4.06, 4.02], "O84": [6.38, 7.2, 0.72], "O85": [4.09, 6.06, 2.31], "O86": [1.51, 6.75, 1.33], "O87": [4.86, 3.98, 0.5], "O88": [5.26, 9.76, 6.36], "O89": [4.51, 3.19, 8.81], "O90": [9.11, 2.58, 7.05], "O91": [0.46, 6.75, 3.66], "O92": [5.56, 7.6, 8.55], "O93": [9.7, 9.16, 10.57], "O94": [8.35, 2.8, 2.16], "O95": [4.81, 8.87, 2.59], "O96": [3.57, 1.15, 7.28], "O97": [8.56, 8.64, 2.68], "O98": [4.19, 3.9, 6.51], "O99": [6.98, 2.36, 10.28], "O100": [3.71, 7.99, 10.61], "O101": [1.62, 10.07, 10.91], "O102": [6.21, 0.95, 7.76], "O103": [2.65, 10.26, 5.2], "O104": [9.19, 0.72, 3.74], "O105": [2.79, 2.45, 1.48], "O106": [7.01, 10.05, 4.48], "O107": [9.82, 9.03, 5.05], "O108": [10.35, 6.18, 9.54], "O109": [1.44, 7.9, 9.27], "Pt110": [0.59, 3.12, 9.96]}}, "gap_in_hse06_ev": 5.67, "gap_in_r2scan_ev": 4.57, "levels": [{"charges": "+1/0", "above_valence_edge_in_hse06_ev": 2.19, "below_conduction_edge_in_hse06_ev": 3.48, "above_valence_edge_in_r2scan_ev": 1.43}, {"charges": "0/−1", "above_valence_edge_in_hse06_ev": 3.03, "below_conduction_edge_in_hse06_ev": 2.64, "above_valence_edge_in_r2scan_ev": 2.3}, {"charges": "−1/−2", "above_valence_edge_in_hse06_ev": 5.25, "below_conduction_edge_in_hse06_ev": 0.42, "above_valence_edge_in_r2scan_ev": 4.27}, {"charges": "−2/−3", "above_valence_edge_in_hse06_ev": 4.65, "below_conduction_edge_in_hse06_ev": 1.02, "above_valence_edge_in_r2scan_ev": 3.81}, {"charges": "−1/−3", "above_valence_edge_in_hse06_ev": 4.95, "below_conduction_edge_in_hse06_ev": 0.72, "above_valence_edge_in_r2scan_ev": 4.04}], "vertical_levels": [{"from_charge": "+1", "to_charge": "0", "above_valence_edge_in_hse06_ev": 5.04, "below_conduction_edge_in_hse06_ev": 0.63}, {"from_charge": "0", "to_charge": "+1", "above_valence_edge_in_hse06_ev": 0.42, "below_conduction_edge_in_hse06_ev": 5.26}, {"from_charge": "0", "to_charge": "−1", "above_valence_edge_in_hse06_ev": 4.69, "below_conduction_edge_in_hse06_ev": 0.99}, {"from_charge": "−1", "to_charge": "0", "above_valence_edge_in_hse06_ev": 1.04, "below_conduction_edge_in_hse06_ev": 4.63}, {"from_charge": "−2", "to_charge": "−1", "above_valence_edge_in_hse06_ev": 2.96, "below_conduction_edge_in_hse06_ev": 2.71}, {"from_charge": "−2", "to_charge": "−3", "above_valence_edge_in_hse06_ev": 6.6, "below_conduction_edge_in_hse06_ev": -0.93, "notes_on_hse06": ["Here it lies within the conduction band."]}, {"from_charge": "−3", "to_charge": "−2", "above_valence_edge_in_hse06_ev": 3.03, "below_conduction_edge_in_hse06_ev": 2.64}], "u_by_charge_in_hse06_ev": {"0": 0.84, "−1": 2.22, "−2": -0.6}, "states_in_hse06": [{"charge": "+1", "unpaired_electrons": 0, "carriers": "on or beside the defect", "lowest_of_the_charges_tried_at_fermi_levels": "below 2.19 eV", "formation_energy_in_r2scan_ev": 7.66, "correction_included_in_hse06_ev": 0.36, "bonds_of_the_added_Pt": "O at 1.96, O at 1.97, O at 1.98, O at 1.99, O at 2.00, O at 2.08 Å", "other_minima": [{"uncorrected_energy_over_this_in_hse06_ev": 0.75, "unpaired_electrons": 2}], "unpaired_electrons_tried_in_either_method": [0, 2, 4], "starts": {"HSE06": 2, "r²SCAN": 10}, "largest_force_ev_per_angstrom": 0.019, "relaxed_positions_of_atoms_that_moved_over_0.15_angstrom": {"Al15": [9.52, 1.65, 2.42], "Al21": [9.9, 8.24, 9.24], "Al26": [8.12, 2.34, 8.77], "Al28": [0.47, 2.64, 6.79], "O45": [7.46, 9.16, 7.94], "O52": [10.11, 9.02, 7.71], "O59": [0.6, 1.41, 0.17], "O66": [9.03, 3.61, 9.54], "O71": [1.03, 2.15, 8.34], "O72": [2.4, 3.92, 9.59], "O73": [0.45, 4.01, 1.13], "O79": [9.19, 0.38, 1.27], "O82": [8.51, 7.17, 9.3], "O99": [6.83, 2.33, 10.26], "O108": [10.47, 5.6, 9.45], "O109": [1.25, 7.83, 9.3], "Pt110": [0.53, 3.37, 9.85]}}, {"charge": "0", "unpaired_electrons": 1, "carriers": "on or beside the defect", "lowest_of_the_charges_tried_at_fermi_levels": "above 2.19 eV and below 3.03 eV", "formation_energy_in_r2scan_ev": 9.09, "bonds_of_the_added_Pt": "O at 1.95, O at 1.98, O at 2.00, O at 2.01, O at 2.21 Å", "atoms_with_most_spin": [{"atom": "Pt110", "spin": 0.66}, {"atom": "O59", "spin": 0.17, "from_the_added_atom_angstrom": 2.2, "bonds": "Al at 1.85, Al at 1.93, Al at 2.00, Pt at 2.21 Å"}], "unpaired_electrons_tried_in_either_method": [1, 3], "starts": {"HSE06": 1, "r²SCAN": 12}, "largest_force_ev_per_angstrom": 0.025, "relaxed_positions_of_atoms_that_moved_over_0.15_angstrom": {"O66": [9.13, 3.74, 9.51], "O71": [1.02, 2.03, 8.41], "O72": [2.46, 3.98, 9.54], "O73": [0.55, 4.12, 1.08], "Pt110": [0.65, 3.34, 9.84]}}, {"charge": "−1", "unpaired_electrons": 0, "carriers": "on or beside the defect", "lowest_of_the_charges_tried_at_fermi_levels": "above 3.03 eV and below 4.95 eV", "formation_energy_in_r2scan_ev": 11.39, "correction_included_in_hse06_ev": 0.06, "bonds_of_the_added_Pt": "O at 1.95, O at 1.97, O at 1.99, O at 2.15 Å", "unpaired_electrons_tried_in_either_method": [0, 2], "starts": {"HSE06": 1, "r²SCAN": 13}, "largest_force_ev_per_angstrom": 0.014, "relaxed_positions_of_atoms_that_moved_over_0.15_angstrom": {"Al3": [10.3, 10.86, 10.73], "Al4": [8.79, 9.13, 6.47], "Al9": [8.79, 10.0, 3.72], "Al12": [7.59, 10.59, 8.82], "Al18": [8.59, 5.45, 8.89], "Al23": [0.12, 5.65, 0.8], "Al30": [2.26, 6.37, 2.89], "Al33": [5.12, 2.25, 7.38], "Al36": [2.7, 4.01, 4.83], "Al39": [2.92, 4.43, 7.65], "Al43": [8.18, 9.52, 1.13], "O49": [7.08, 5.17, 9.95], "O57": [3.15, 5.69, 5.27], "O59": [0.23, 1.25, 0.75], "O66": [9.14, 3.84, 9.37], "O72": [2.58, 3.99, 9.31], "O73": [0.27, 4.09, 1.31], "O74": [8.94, 6.31, 1.41], "O77": [3.22, 6.14, 7.92], "O79": [9.11, -0.07, 1.62], "O80": [1.7, 3.83, 6.41], "O89": [4.74, 2.78, 9.06], "O94": [8.3, 2.7, 2.27], "O97": [8.34, 8.54, 2.67], "O98": [4.36, 3.91, 6.75], "O104": [9.31, 0.77, 3.85], "O106": [7.14, 10.16, 4.44], "O107": [9.81, 9.05, 4.88], "Pt110": [0.62, 3.83, 9.26]}}, {"charge": "−2", "unpaired_electrons": 1, "carriers": "on or beside the defect", "formation_energy_in_r2scan_ev": 15.66, "correction_included_in_hse06_ev": 0.37, "bonds_of_the_added_Pt": "O at 1.98, O at 2.00, O at 2.19, O at 2.33, Al at 2.51 Å", "atoms_with_most_spin": [{"atom": "Pt110", "spin": 0.58}, {"atom": "O108", "spin": 0.15, "from_the_added_atom_angstrom": 2.3, "bonds": "Al at 1.79, Al at 1.80, Al at 1.86, Pt at 2.33 Å"}], "unpaired_electrons_tried_in_either_method": [1, 3], "starts": {"HSE06": 2, "r²SCAN": 14}, "largest_force_ev_per_angstrom": 0.04, "relaxed_positions_of_atoms_that_moved_over_0.15_angstrom": {"Al2": [1.22, 3.39, 2.29], "Al3": [10.3, 10.84, 10.7], "Al4": [8.77, 9.18, 6.46], "Al9": [8.76, 9.96, 3.75], "Al10": [6.75, 8.01, 9.63], "Al13": [1.84, 8.07, 0.28], "Al18": [8.57, 5.51, 8.86], "Al23": [0.0, 5.44, 0.78], "Al27": [1.93, 0.79, 1.02], "Al30": [2.23, 6.33, 2.89], "Al33": [5.11, 2.26, 7.37], "Al35": [8.47, 4.09, 3.19], "Al39": [2.93, 4.41, 7.73], "Al43": [8.17, 9.52, 1.12], "O45": [7.36, 9.35, 7.64], "O48": [8.48, 3.21, 4.83], "O49": [7.03, 5.23, 9.9], "O54": [6.87, 4.8, 2.34], "O57": [3.15, 5.69, 5.23], "O59": [0.22, 1.24, 0.72], "O66": [9.13, 3.9, 9.49], "O71": [1.08, 2.04, 8.49], "O72": [2.62, 4.08, 9.42], "O73": [-0.34, 4.25, 2.1], "O74": [8.86, 6.45, 1.3], "O77": [3.23, 6.13, 7.92], "O79": [9.14, -0.12, 1.59], "O82": [8.16, 7.3, 8.99], "O86": [1.39, 6.6, 1.21], "O89": [4.71, 2.86, 9.02], "O91": [0.42, 6.8, 3.52], "O94": [8.32, 2.54, 2.23], "O97": [8.33, 8.55, 2.67], "O98": [4.32, 3.9, 6.72], "O104": [9.31, 0.71, 3.85], "O105": [2.5, 2.59, 1.38], "O107": [9.81, 9.04, 4.9], "O108": [10.13, 6.24, 9.56], "Pt110": [0.66, 3.87, 9.62]}}, {"charge": "−3", "unpaired_electrons": 0, "carriers": "on or beside the defect", "lowest_of_the_charges_tried_at_fermi_levels": "above 4.95 eV", "formation_energy_in_r2scan_ev": 19.47, "correction_included_in_hse06_ev": 1.19, "bonds_of_the_added_Pt": "O at 1.99, O at 2.04, O at 2.25, Al at 2.37, Al at 2.68 Å", "other_minima": [{"uncorrected_energy_over_this_in_hse06_ev": 0.1, "unpaired_electrons": 0}], "unpaired_electrons_tried_in_either_method": [0, 2], "starts": {"HSE06": 2, "r²SCAN": 13}, "largest_force_ev_per_angstrom": 0.046, "relaxed_positions_of_atoms_that_moved_over_0.15_angstrom": {"Al2": [1.18, 3.44, 2.07], "Al3": [10.28, 10.83, 10.71], "Al4": [8.78, 9.21, 6.49], "Al9": [8.8, 9.95, 3.77], "Al10": [6.6, 8.03, 9.69], "Al16": [3.58, 7.59, 8.88], "Al18": [8.62, 5.5, 8.89], "Al21": [9.55, 8.03, 9.18], "Al23": [0.03, 5.45, 0.68], "Al26": [8.41, 2.49, 8.96], "Al30": [2.21, 6.32, 2.87], "Al33": [5.06, 2.24, 7.37], "Al35": [8.5, 4.1, 3.21], "Al36": [2.67, 4.03, 4.78], "Al37": [4.96, 5.14, 5.57], "Al38": [5.12, 4.25, 2.38], "Al39": [2.91, 4.42, 7.76], "Al41": [6.11, 3.67, 9.74], "Al43": [8.14, 9.5, 1.16], "O44": [1.99, 4.57, 3.21], "O45": [7.38, 9.4, 7.66], "O48": [8.49, 3.21, 4.85], "O49": [7.07, 5.18, 9.94], "O54": [6.88, 4.81, 2.36], "O59": [0.21, 1.21, 0.72], "O62": [7.04, 3.39, 8.05], "O66": [9.23, 3.91, 9.57], "O69": [8.56, 11.05, 6.32], "O70": [6.69, 4.92, 5.76], "O71": [1.15, 2.15, 8.42], "O72": [2.7, 4.09, 9.48], "O73": [-0.44, 4.35, 2.22], "O74": [8.86, 6.5, 1.23], "O76": [3.35, 8.56, 7.33], "O77": [3.25, 6.14, 7.89], "O79": [9.1, -0.11, 1.59], "O80": [1.68, 3.94, 6.45], "O82": [7.96, 7.28, 8.96], "O84": [6.23, 7.18, 0.79], "O86": [1.36, 6.67, 1.23], "O87": [4.93, 3.89, 0.62], "O89": [4.76, 2.78, 9.06], "O90": [9.22, 2.65, 7.14], "O92": [5.35, 7.82, 8.55], "O93": [9.53, 9.15, 10.51], "O94": [8.32, 2.53, 2.26], "O97": [8.38, 8.53, 2.69], "O98": [4.33, 3.89, 6.79], "O99": [7.09, 2.34, 10.41], "O101": [1.5, 9.94, 10.97], "O104": [9.37, 0.7, 3.85], "O105": [2.62, 2.49, 1.45], "O106": [7.17, 10.14, 4.49], "O108": [10.09, 6.42, 9.5], "O109": [1.72, 7.89, 9.14], "Pt110": [0.79, 3.77, 9.94]}}]}